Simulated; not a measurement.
{"formula": "C17H15N3O4S", "space_group": "P-1", "property": "point defect", "of": {"defect": "F on O's site", "site": ["O", "2i", 0.4779, 0.5575, 0.7422]}, "method": {"name": "HSE06 supercell at one k-point, with the atoms held where r²SCAN+rVV10 left them after a search in PBEsol, and corrected for its size", "program": "VASP 6.6.1, with our DFT code for the band gap and the permittivities, and pydefect 0.10.1 for the correction"}, "notes": ["Charges from +1 to −1 were calculated, in a supercell of 160 atoms whose images lie 9.9 Å apart. There, at one mean-value k-point, away from Γ, VASP relaxed twelve defect structures with PBEsol, and then, with r²SCAN+rVV10, the best at each charge that the defect held. A relaxation stops, often at its first step in the second functional, once it is predicted to gain under 4 meV more in the first or 8 meV in the second, and that gain is counted. One that runs out of steps may have up to 50 meV left. The size correction (after Kumagai and Oba) uses a static permittivity of 2.9 to 4.4 by axis. Of three sites it is on the one that is lowest at a charge of +1, by 0.06 and 0.38 eV in PBEsol. Its other charges were started only there, and on another site its levels may differ. Of the four sites that O has, only three were calculated.", "Only the nearest neighbours are listed, so longer bonds may be left out.", "The remaining notes are on the crystal's structure and ground state.", "In a crystal of molecules, the gap in r²SCAN+rVV10 was typically 35 to 45% narrower than by G₀W₀ in our tests."], "caution": "Some of these results are doubtful; see the notes after them.", "values": {"host_band_gap_eV": 2.93, "stable_charges": [1, 0, -1], "transition_levels": [{"charges": "+1/0", "above_valence_band_eV": 0.34, "below_conduction_band_eV": 2.59}, {"charges": "0/-1", "above_valence_band_eV": 2.65, "below_conduction_band_eV": 0.29}]}, "structure": {"cell": {"a": 7.159, "b": 9.186, "c": 12.96, "alpha": 67.66, "beta": 85.75, "gamma": 73.79}, "sites": [["C", "2i", 0.0143, 0.2734, 0.2995], ["C", "2i", 0.0929, 0.1124, 0.3527], ["C", "2i", 0.0783, 0.6198, 0.643], ["C", "2i", 0.185, 0, 0.2951], ["C", "2i", 0.2084, 0.3857, 0.6145], ["C", "2i", 0.2077, 0.7996, 0.9095], ["C", "2i", 0.2216, 0.5253, 0.5205], ["C", "2i", 0.2678, 0.3507, 0.9862], ["C", "2i", 0.2791, 0.2278, 0.6157], ["C", "2i", 0.2791, 0.288, 0.9029], ["C", "2i", 0.3124, 0.5082, 0.4256], ["C", "2i", 0.3692, 0.2118, 0.521], ["C", "2i", 0.3862, 0.3494, 0.4293], ["C", "2i", 0.3794, 0.8345, 0.058], ["C", "2i", 0.3865, 0.7719, 0.9745], ["C", "2i", 0.4346, 0.3198, 0.0474], ["C", "2i", 0.4548, 0.1936, 0.8809], ["H", "2i", 0.0911, 0.0599, 0.4432], ["H", "2i", 0.0224, 0.3278, 0.2099], ["H", "2i", 0.1035, 0.9101, 0.3084], ["H", "2i", 0.0794, 0.872, 0.9357], ["H", "2i", 0.1303, 0.4222, 1.0033], ["H", "2i", 0.1931, 0.0658, 0.2056], ["H", "2i", 0.2243, 0.8611, 0.8202], ["H", "2i", 0.185, 0.682, 0.9205], ["H", "2i", 0.2649, 0.121, 0.686], ["H", "2i", 0.3314, 0.9297, 0.3307], ["H", "2i", 0.2413, 0.9056, 0.0756], ["H", "2i", 0.3274, 0.6122, 0.3528], ["H", "2i", 0.4274, 0.0916, 0.5186], ["H", "2i", 0.427, 0.3693, 0.1118], ["H", "2i", 0.4622, 0.1426, 0.8173], ["O", "2i", 0.0534, 0.183, 0.8153], ["O", "2i", 0.0922, 0.57, 0.1395], ["O", "2i", 0.4582, 0.8161, 0.6654], ["O", "2i", 0.4779, 0.5575, 0.7422], ["N", "2i", 0.1145, 0.4475, 0.6928], ["N", "2i", 0.1403, 0.6659, 0.541], ["N", "2i", 0.49, 0.3236, 0.3341], ["S", "2i", 0.0689, 0.3296, 0.8248]], "relaxed_in": "r²SCAN+rVV10", "starting_structure": "a measured one from the Crystallography Open Database"}, "ground_state": {"method": "r²SCAN+rVV10", "program": "our DFT code", "energy_above_hull_meV_per_atom": 319, "magnetic_order": "none"}, "notes_on_the_results": {"notes": ["VASP then ran HSE06 on three of the defect's structures and on the perfect cell, with the atoms held. Those are the states that were stable in r²SCAN or might become so, and the hybrid hasn't tested any other charge. The valence-band top is the perfect cell's highest level, moved by r²SCAN's step from its k-point to the true top, and the gap of 2.9 eV is HSE06's by our DFT code.", "As the Fermi level rises through the gap, the defect's charge goes from +1 to 0, then −1. (+1/0) lies 0.34 eV above the valence-band top and 2.59 eV below the conduction-band bottom. (0/−1) lies 2.65 eV above the valence-band top and 0.29 eV below the conduction-band bottom.", "Counting from the valence-band top, the study from r²SCAN+rVV10's energies, in the same gap, has (+1/0) at 0.44 eV; (0/−1) at 2.46 eV.", "At a charge of +1, it has 1 N at 1.45 Å, where O had 1 N at 1.23 Å. At a charge of 0, with one unpaired electron and 72% of the atoms' spin on one N and one O, it has 1 N at 1.53 Å, where O had 1 N at 1.23 Å. At a charge of −1, it has 1 N at 1.98 Å, where O had 1 N at 1.23 Å, and lies 0.6 Å off the site.", "At a charge of +1, HSE06 leaves a force of 1.1 eV/Å, net of any in the perfect cell, on an atom, so that state might gain up to some tenths of an eV by relaxing.", "HSE06 often makes so wide a gap too narrow, by a few tenths of an eV or, in the widest, by over 2 eV, so levels may lie further from one edge or both than is given, and one just inside the true gap may be missed.", "The remaining notes are on the crystal's structure and ground state.", "Its volume ends 9% smaller than in the measured structure from which it began. The calculation leaves out thermal and zero-point expansion."], "on_the_method": {"known_error": "Twenty donors' levels were 0.13 eV from measured ones on average, but the eight deeper than 0.1 eV were 0.3 off and the worst 1.2."}}, "run_times": {"this_property": ["Our DFT code, r²SCAN single point, 2 runs (80 atoms): 23 s (18 k-points) and 38 s (64 k-points) on 16 vCPUs (Intel Xeon).", "Our DFT code, r²SCAN single point with band energies, 4 runs (80 atoms): from 25 s (24 k-points, bands at 4 k-points) to 46 s (18 k-points, bands at 15 k-points) on 16 vCPUs (Intel Xeon), summing to 2.5 min.", "Our DFT code, HSE06 single point with band energies (80 atoms, 12 k-points, bands at 2 k-points): 5.9 min on 32 vCPUs (Intel Xeon).", "Our DFT code, r²SCAN DFPT Γ-point phonons, permittivity and Born charges with their ground state (80 atoms, 24 k-points, further k-points of its own for the field's response): 11 min on 16 vCPUs (Intel Xeon).", "pydefect, finite-size charge corrections, 13 runs: 2 to 4 s each on 4 vCPUs, summing to 36 s.", "Its runs, timed or not, include those on the perfect crystal, and the semilocal search for the defect's structures."]}}